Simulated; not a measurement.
{"formula": "BaTiO3", "space_group": "C222_1", "property": "elastic stiffness", "method": {"name": "r²SCAN, from the stresses under small strains with the atoms relaxed, at 0 K", "program": "dft", "known_error": "In our tests of r²SCAN on semiconductors and insulators without moments, the bulk modulus was typically 6% from the measured one (167 crystals), and the shear modulus 4%, mostly too high (57)."}, "notes": ["The remaining notes are on the crystal's structure and ground state.", "The crystal lies 6 meV per atom above another structure of this formula, a measured one (COD 9016624) in space group R3m.", "A real form can lie above another if it is made at high pressure or temperature. DFT can also misrank two forms, as r²SCAN puts rutile above anatase, and hcp Co above bcc.", "The gap in r²SCAN is typically 20 to 30% too narrow, by our tests."], "caution": "Some of these results are doubtful; see the notes after them.", "values": {"bulk_modulus_GPa": null, "shear_modulus_GPa": null, "young_modulus_GPa": null, "poisson_ratio": null, "elastically_stable": null, "elastic_constants_GPa": null, "density_g_per_cm3": 5.81}, "measured": ["Measured on BaTiO3 (P4mm): density 6.02 g/cm³ (300 K).", "Measured on BaTiO3 (tetragonal, P4mm): density 5.9988 g/cm³ (single crystal, 298 K).", "Measured on BaTiO3 (perovskite, P4mm): density 6.02 g/cm³."], "structure": {"cell": {"a": 5.764, "b": 9.914, "c": 13.987}, "sites": [["Ba", "4b", 0, 0.0009, 0.25], ["Ba", "8c", 0.0146, 0.3343, 0.0966], ["Ti", "4a", 0.0271, 0, 0], ["Ti", "8c", 0.0237, 0.3314, 0.8461], ["O", "4b", 0, 0.5208, 0.25], ["O", "8c", 0.0004, 0.1644, 0.9196], ["O", "8c", 0.2244, 0.2557, 0.7532], ["O", "8c", 0.2473, 0.0822, 0.0806], ["O", "8c", 0.2489, 0.0844, 0.4191]], "relaxed_in": "r²SCAN", "starting_structure": "a calculated one from the Materials Project"}, "ground_state": {"method": "r²SCAN", "program": "dft", "energy_above_hull_meV_per_atom": 6, "magnetic_order": "none"}, "notes_on_the_results": {"notes": ["Two cells with opposite strains lie on average 0.10 meV per atom lower than they would if their stress were linear in the strain, so the stresses give no reliable elastic constants. That happens where the structure is a shallow saddle at 0 K, so that a small strain of either sign tips its atoms off their places.", "A linear fit to the stresses all the same gives, in GPa, C₁₁ = 203, C₁₂ = 71.5, C₁₃ = 47.4, C₂₂ = 264, C₂₃ = 63.2, C₃₃ = 282, C₄₄ = 67.2, C₅₅ = 68.9, C₆₆ = 47.7 (atoms relaxed under strains of about 1%, x along a and y in the plane of a and b). Hill's mean of those gives a bulk modulus of 122 GPa and a shear modulus of 71.9 GPa. These numbers may be far off, and don't count as results."]}, "run_times": {"this_property": ["r²SCAN relaxation in a fixed cell for the elastic constants, 7 runs (30 atoms, 75 k-points): from 22 s (1 step) to 91 s (7 steps) on 16 vCPUs (AMD EPYC), summing to 8.6 min."]}}